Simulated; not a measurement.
{"formula": "MnSi2", "space_group": "P4/mmm", "property": "magnetic moments under pressure", "method": {"name": "r²SCAN, from cells of slightly less and more volume with the shape and atoms relaxed, at 0 K", "program": "dft", "known_error": "In our tests of r²SCAN on three strongly magnetic metals, the net moment's fall with pressure was within 12% of the measured one in two of them, but three times too small in YFe₂, and in 29 crystals whose d ln m/d ln V was 1 or more, another meta-GGA found no magnetic order in half, and typically differed by a factor of two in the rest."}, "notes": ["The remaining notes are on the crystal's structure and ground state.", "r²SCAN can give a metal moments that are too large, or that the real one lacks, and can choose the wrong order."], "caution": "Some of these results are doubtful; see the notes after them.", "structure": {"cell": {"a": 2.738, "c": 5.118}, "sites": [["Mn", "1a", 0, 0, 0], ["Si", "2h", 0.5, 0.5, 0.2701]], "relaxed_in": "r²SCAN", "starting_structure": "a calculated one from the Alexandria database"}, "values": {"log_moment_slope_with_log_volume": 0.54, "hydrostatic_bulk_modulus_GPa": 184}, "ground_state": {"method": "r²SCAN", "program": "dft", "energy_above_hull_meV_per_atom": 44, "magnetic_order": "antiferromagnetic"}, "notes_on_the_results": {"notes": ["With 2% less and more volume (steps of 0.02 in ln V), and the shape and atoms relaxed, in the same magnetic order, the pressure changes by +3.85 and −3.52 GPa, which is a bulk modulus of 184 GPa. Each 1% of volume changes a by 0.38% and c by 0.23%.", "The integral of the spin density's size, which is 0.32 μB per atom, changes by −1.05% when squeezed and by +1.12% when stretched, so d ln m/d ln V is 0.54.", "Its elastic constants didn't settle whether the structure is mechanically stable, and these results are for it with its symmetry kept."]}, "run_times": {"this_property": ["r²SCAN relaxation in a fixed cell, 5 runs (6 atoms, 1,176 k-points, spin-polarised): from 6 s (1 step) to 10 s (3 steps) on 16 vCPUs (AMD EPYC), summing to 39 s."]}}